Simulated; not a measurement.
{"formula": "K2CuAs", "space_group": "Cmcm", "property": "spin–orbit splittings at the band edges", "method": {"name": "r²SCAN with spin–orbit coupling", "program": "dft", "known_error": "In our tests on 11 semiconductors with no atom heavier than tellurium, r²SCAN's split-off energies were typically 5% under the measured ones (in Carrier and Wei, arXiv:cond-mat/0403409), while its gaps are usually too narrow, and its spin splittings have had only one test against measurement (Sakano et al., arXiv:1205.3005)."}, "notes": ["The bands, and so the gap, were made self-consistent with spin–orbit coupling, with no atom moved.", "The crystal has an inversion, which with time reversal keeps every level twofold, so no band's spins are split.", "Coordinates of k are in the reciprocal axes of the conventional cell.", "The remaining notes are on the crystal's structure and ground state.", "The gap in r²SCAN+rVV10 is typically 20 to 30% too narrow, by our tests."], "structure": {"cell": {"a": 9.944, "b": 7.527, "c": 5.786}, "sites": [["K", "8g", 0.169, 0.3544, 0.25], ["Cu", "4a", 0, 0, 0], ["As", "4c", 0, 0.7589, 0.25]], "relaxed_in": "r²SCAN+rVV10", "starting_structure": "a calculated one from the Materials Project"}, "values": {"r²SCAN_gap_without_the_coupling_eV": 1.36, "r²SCAN_gap_with_the_coupling_eV": 1.35, "valence_top_at": "zone-boundary point k = (1, 0, 0)", "conduction_bottom_at": "Γ", "valence_spin_splitting_meV": 0, "valence_spin_splitting_coefficient_α_eV_Å": 0, "conduction_spin_splitting_meV": 0, "conduction_spin_splitting_coefficient_α_eV_Å": 0}, "ground_state": {"method": "r²SCAN+rVV10", "program": "dft", "energy_above_hull_meV_per_atom": 0, "magnetic_order": "none"}, "notes_on_the_results": {"notes": ["Without the coupling, neither edge is a threefold level that lies clear of the other bands, so no split-off energy is given."]}, "run_times": {"this_property": ["r²SCAN single point, 2 runs (8 atoms): 8 s (48 k-points) and 16 s (180 k-points) on 4 vCPUs (AMD EPYC).", "r²SCAN single point with band energies, 2 runs (8 atoms, 48 k-points): 8 s (bands at 8 k-points) and 15 s (bands at 70 k-points) on 4 vCPUs (AMD EPYC).", "r²SCAN+SOC single point with band energies (8 atoms, 48 k-points, with a search for the band edges over many further k-points): 12 s on 16 vCPUs (AMD EPYC).", "Together these used 6.3 vCPU-minutes."]}}